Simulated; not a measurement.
{"material": "Pt on AlN(0001)", "family": "contacts to nitride semiconductors", "design": {"semiconductor": "AlN", "face": "(0001)", "contact": "Pt"}, "name": "Pt on AlN(0001)", "semiconductor": "AlN", "semiconductor_face": "(0001)", "contact": "Pt", "contact_structure": "fcc", "contact_space_group": "Fm-3m", "spin": "none, so any magnetic order is left out", "terminating_element": null, "segregated_element": null, "method": "Periodic cells of alternating semiconductor and contact, each with two interfaces and its own orientation of the contact, which takes the strain. The learned potential PET-MAD chose each cell's endings and arrangement. Our DFT code then relaxed all but the semiconductor's middle in r²SCAN (PAW, 480 eV). A barrier joins r²SCAN's Fermi level to the bulk's HSE06 band edges through the electrostatic potential in that middle, with spin–orbit coupling in the valence edge. It is the named face's, and the interface energy is the mean of that face's and the opposite one's. The interface energy is against the bulk semiconductor and the strained contact, whose strain energy is the learned potential's, at the chemical potentials given, which are in the middle of any range that is left free, and against the pure element for any added atoms. That with no reservoir has each cell at the potentials that favour it least, of those that the two crystals allow. A relaxation has settled once its forces are under 0.12 eV/Å and the next step promises under 0.03 eV, or once they are under 0.35 eV/Å and two steps have gained under 0.03 eV.", "check_against_measurements": {"summary": "This method failed its comparison with measurements on such contacts. Against published electron barriers of 13 contacts on GaN and AlN, it was 1.16 eV off (root mean square), though studies of n-type and p-type layers differ by more than that among themselves. Within one study, the difference between two contacts was 1.00 eV off, which is worse than the 0.42 eV of predicting none. AlGaN₂, BN, most compounds and interface energies are unchecked. That comparison came before the search was made to favour stoichiometric faces, and a rerun of most of its cases was still worse than predicting none. The calculated gaps of GaN and AlN are 3.15 and 5.61 eV, against a measured 3.43 (Liu et al., MRS Proceedings) and 6.02 (Physical Review B 82, 075208, 2010). So these values are this method's, and aren't known to be a real contact's.", "properties": {}}, "notes": ["on this polar face the barrier is rough, as the potential's slope in the semiconductor's middle is followed in a straight line to the face", "every interface is clean and at 0 K; the search lets the outer 3 to 4 Å of each crystal mix, which for a reactive metal can take up most or all of the contact, as that may be only 11 Å thick", "the search is short and can miss the lowest arrangement, and the barriers have no image lowering or band bending", "the k-mesh is shifted to leave out the zone's centre, so states at a band's very edge aren't sampled; a negative barrier means that the Fermi level lies in the band, and its size is rough", "VASP supplied the band edges' small steps from the k-mesh to the true extrema, and the spin–orbit shift", "in choosing the cells, any more or less N than a stoichiometric face has was priced at whichever end of the semiconductor's range of chemical potentials favours it least", "the search could add or remove outer atoms, so the element that meets the contact needn't be the one that usually ends this face"], "caution": "Some of these results are doubtful; see the notes after them.", "electron_barrier_eV": 3.48, "hole_barrier_eV": 2.13, "hse06_band_gap_eV": 5.61, "interface_energy_J_per_m2": 1.54, "interface_energy_with_no_reservoir_J_per_m2": 1.6, "values_are": "means over the cells", "cells_without_a_result": 0, "barrier_standard_error_eV": 0.14, "barrier_standard_error_is": "from the 0.27 eV by which such a contact's cells usually scatter", "chemical_potentials_against_the_elements_eV": {"Al": -1.63, "N": -1.63, "Pt": 0.0}, "cells": [{"contact_face": "(111)", "contact_strains_percent": [-1.7, -1.7], "area_angstrom2": 58.5, "formula": "Al63N63Pt52", "electron_barrier_eV": 3.51, "hole_barrier_eV": 2.1, "interface_energy_J_per_m2": 1.55, "rough_electron_barrier_at_the_opposite_face_eV": 3.61, "k_mesh": [4, 4, 1], "largest_force_eV_per_angstrom": 0.087, "relaxation_settled": true, "thickest_mixed_layer_angstrom": 0.0, "contact_atoms": 52, "contact_atoms_over_3.6_angstrom_from_the_semiconductors": 36, "structure_from_the_learned_potential": {"lattice_angstrom": [[-1.553, 8.069, 0.0], [-6.212, -5.38, 0.0], [-3.178, 1.094, 36.628]], "species": ["Pt", "Pt", "Pt", "Pt", "Pt", "Pt", "Pt", "Pt", "Pt", "Pt", "Pt", "Pt", "Pt", "Pt", "Pt", "Pt", "N", "N", "N", "N", "N", "N", "N", "Al", "Al", "Al", "Al", "Al", "Al", "Al", "N", "N", "N", "N", "N", "N", "N", "Al", "Al", "Al", "Al", "Al", "Al", "Al", "N", "N", "N", "N", "N", "N", "N", "Al", "Al", "Al", "Al", "Al", "Al", "Al", "N", "N", "N", "N", "N", "N", "N", "Al", "Al", "Al", "Al", "Al", "Al", "Al", "N", "N", "N", "N", "N", "N", "N", "Al", "Al", "Al", "Al", "Al", "Al", "Al", "N", "N", "N", "N", "N", "N", "N", "Al", "Al", "Al", "Al", "Al", "Al", "Al", "N", "N", "N", "N", "N", "N", "N", "Al", "Al", "Al", "Al", "Al", "Al", "Al", "N", "N", "N", "N", "N", "N", "N", "Al", "Al", "Al", "Al", "Al", "Al", "Al", "N", "N", "N", "N", "N", "N", "N", "Al", "Al", "Al", "Al", "Al", "Al", "Al", "Pt", "Pt", "Pt", "Pt", "Pt", "Pt", "Pt", "Pt", "Pt", "Pt", "Pt", "Pt", "Pt", "Pt", "Pt", "Pt", "Pt", "Pt", "Pt", "Pt", "Pt", "Pt", "Pt", "Pt", "Pt", "Pt", "Pt", "Pt", "Pt", "Pt", "Pt", "Pt", "Pt", "Pt", "Pt", "Pt"], "cartesian_positions_angstrom": [[-5.148, -2.589, -14.549], [-5.549, 0.14, -14.613], [-1.99, 6.414, -14.519], [-6.137, 2.807, -14.53], [-1.424, 3.771, -14.52], [-4.092, 4.586, -14.492], [-3.484, 1.907, -14.458], [-3.004, -0.826, -14.429], [-0.927, 1.005, -14.156], [-7.383, 2.141, -12.258], [-1.947, 2.627, -12.219], [-4.066, -2.255, -12.206], [-3.627, 0.462, -12.185], [-4.77, 3.091, -12.198], [-2.904, 5.346, -12.185], [-6.341, -0.478, -12.188], [-7.741, 2.658, -10.259], [-4.622, -2.67, -10.221], [-3.138, 0.026, -10.187], [-1.569, 2.658, -10.18], [-4.681, 2.712, -10.14], [-6.218, -0.053, -10.141], [-3.084, 5.377, -10.118], [-6.188, -3.604, -9.774], [-1.555, -0.876, -9.72], [-6.215, 1.763, -9.672], [-3.127, 1.8, -9.637], [-4.655, -0.904, -9.635], [-4.655, 4.496, -9.636], [-1.552, 4.449, -9.626], [-6.203, -3.592, -7.824], [-1.557, -0.882, -7.79], [-6.211, 1.782, -7.762], [-3.112, 1.793, -7.741], [-4.656, -0.901, -7.739], [-4.661, 4.489, -7.739], [-1.552, 4.47, -7.732], [-6.211, -5.378, -7.197], [-1.544, 2.674, -7.178], [-3.104, 5.39, -7.178], [-4.667, -2.696, -7.174], [-3.104, -0.002, -7.168], [-4.664, 2.691, -7.166], [-6.212, -0.005, -7.162], [-4.665, -2.695, -5.271], [-6.211, -0.0, -5.262], [-3.104, -0.004, -5.266], [-4.661, 2.689, -5.265], [-0.0, 0.002, -5.286], [-1.548, 2.682, -5.274], [-3.106, 5.383, -5.272], [-6.212, -3.591, -4.679], [-1.554, 4.48, -4.687], [-4.659, -0.9, -4.683], [-6.215, 1.794, -4.683], [-1.55, -0.896, -4.683], [-3.105, 1.791, -4.684], [-4.66, 4.484, -4.685], [-6.212, -3.586, -2.781], [-1.553, 4.483, -2.781], [-4.659, -0.897, -2.781], [-6.212, 1.793, -2.781], [-1.553, -0.897, -2.781], [-3.106, 1.793, -2.781], [-4.659, 4.483, -2.781], [-4.659, -2.69, -2.193], [-6.212, 0.0, -2.193], [-3.106, 0.0, -2.193], [-4.659, 2.69, -2.193], [0.0, 0.0, -2.193], [-1.553, 2.69, -2.193], [-3.106, 5.38, -2.193], [-4.659, -2.69, -0.294], [-6.212, 0.0, -0.294], [-3.106, 0.0, -0.294], [-4.659, 2.69, -0.294], [0.0, 0.0, -0.294], [-1.553, 2.69, -0.294], [-3.106, 5.38, -0.294], [-6.212, -3.586, 0.294], [-1.553, 4.483, 0.294], [-4.659, -0.897, 0.294], [-6.212, 1.793, 0.294], [-1.553, -0.897, 0.294], [-3.106, 1.793, 0.294], [-4.659, 4.483, 0.294], [-6.212, -3.586, 2.193], [-1.553, 4.483, 2.193], [-4.659, -0.897, 2.193], [-6.212, 1.793, 2.193], [-1.553, -0.897, 2.193], [-3.106, 1.793, 2.193], [-4.659, 4.483, 2.193], [-4.659, -2.69, 2.781], [-6.212, 0.0, 2.781], [-3.106, 0.0, 2.781], [-4.659, 2.69, 2.781], [0.0, 0.0, 2.781], [-1.553, 2.69, 2.781], [-3.106, 5.38, 2.781], [-4.66, -2.689, 4.681], [-6.212, 0.0, 4.684], [-3.106, 0.001, 4.682], [-4.659, 2.69, 4.682], [0.001, 0.001, 4.681], [-1.553, 2.689, 4.681], [-3.106, 5.38, 4.68], [-6.212, -3.586, 5.273], [-1.554, 4.482, 5.27], [-4.658, -0.897, 5.272], [-6.213, 1.794, 5.273], [-1.552, -0.896, 5.27], [-3.106, 1.794, 5.272], [-4.66, 4.484, 5.269], [-4.66, 4.486, 7.169], [-1.551, -0.894, 7.171], [-1.554, 4.481, 7.173], [-4.656, -0.898, 7.176], [-3.104, 1.798, 7.177], [-6.214, 1.796, 7.178], [-6.212, -3.585, 7.178], [-6.213, -0.001, 7.754], [-4.659, 2.696, 7.758], [-3.102, 0.003, 7.758], [-3.107, 5.382, 7.758], [-4.657, -2.693, 7.764], [-0.005, 0.003, 7.768], [-1.55, 2.693, 7.768], [-6.21, -0.009, 9.661], [-4.667, 2.698, 9.668], [-3.108, 5.382, 9.665], [-3.099, 0.01, 9.668], [-4.658, -2.693, 9.681], [-0.006, 0.002, 9.69], [-1.55, 2.69, 9.693], [-6.217, 1.78, 10.274], [-4.643, -0.895, 10.275], [-3.119, 1.81, 10.292], [-1.556, 4.494, 10.309], [-1.566, -0.904, 10.326], [-4.652, 4.486, 10.33], [-6.206, -3.587, 10.342], [-2.639, -1.614, 12.608], [-3.661, 3.764, 12.625], [-4.697, -3.438, 12.637], [-1.049, 2.882, 12.644], [-0.587, 0.184, 12.636], [-1.584, 5.559, 12.634], [-3.158, 1.098, 12.708], [-5.198, -0.714, 12.71], [-5.74, 1.96, 12.72], [-4.694, 4.953, 15.058], [-2.632, 6.752, 15.036], [-2.109, 4.061, 15.052], [-1.588, 1.372, 15.075], [-5.733, -2.218, 15.083], [-6.768, 3.169, 15.086], [-3.663, -0.426, 15.099], [-4.177, 2.271, 15.121], [-6.252, 0.476, 15.104], [-5.182, 3.412, 17.46], [-7.261, 1.629, 17.407], [-4.677, 0.729, 17.492], [-3.124, 5.21, 17.37], [-6.741, -1.07, 17.417], [-4.161, -1.968, 17.43], [-2.602, 2.518, 17.443], [-6.224, -3.762, 17.429], [-2.094, -0.171, 17.406], [-5.664, 1.85, 19.853], [-1.535, 5.439, 19.686], [-5.175, -0.839, 19.813], [-3.601, 3.629, 19.798], [-1.014, 2.733, 19.752], [-4.64, -3.544, 19.783], [-3.1, 0.96, 19.818], [-0.49, 0.051, 19.736], [-2.582, -1.744, 19.725]]}, "structure_relaxed_in_r2scan": {"lattice_angstrom": [[-1.553, 8.069, 0.0], [-6.212, -5.38, 0.0], [-3.195, 1.119, 36.607]], "species": ["Pt", "Pt", "Pt", "Pt", "Pt", "Pt", "Pt", "Pt", "Pt", "Pt", "Pt", "Pt", "Pt", "Pt", "Pt", "Pt", "N", "N", "N", "N", "N", "N", "N", "Al", "Al", "Al", "Al", "Al", "Al", "Al", "N", "N", "N", "N", "N", "N", "N", "Al", "Al", "Al", "Al", "Al", "Al", "Al", "N", "N", "N", "N", "N", "N", "N", "Al", "Al", "Al", "Al", "Al", "Al", "Al", "N", "N", "N", "N", "N", "N", "N", "Al", "Al", "Al", "Al", "Al", "Al", "Al", "N", "N", "N", "N", "N", "N", "N", "Al", "Al", "Al", "Al", "Al", "Al", "Al", "N", "N", "N", "N", "N", "N", "N", "Al", "Al", "Al", "Al", "Al", "Al", "Al", "N", "N", "N", "N", "N", "N", "N", "Al", "Al", "Al", "Al", "Al", "Al", "Al", "N", "N", "N", "N", "N", "N", "N", "Al", "Al", "Al", "Al", "Al", "Al", "Al", "N", "N", "N", "N", "N", "N", "N", "Al", "Al", "Al", "Al", "Al", "Al", "Al", "Pt", "Pt", "Pt", "Pt", "Pt", "Pt", "Pt", "Pt", "Pt", "Pt", "Pt", "Pt", "Pt", "Pt", "Pt", "Pt", "Pt", "Pt", "Pt", "Pt", "Pt", "Pt", "Pt", "Pt", "Pt", "Pt", "Pt", "Pt", "Pt", "Pt", "Pt", "Pt", "Pt", "Pt", "Pt", "Pt"], "cartesian_positions_angstrom": [[-5.185, -2.584, -14.575], [-5.584, 0.157, -14.621], [-2.008, 6.419, -14.522], [-6.163, 2.823, -14.51], [-1.449, 3.795, -14.509], [-4.111, 4.605, -14.48], [-3.527, 1.93, -14.447], [-3.037, -0.81, -14.472], [-0.958, 1.013, -14.252], [-7.462, 2.144, -12.267], [-1.906, 2.59, -12.237], [-4.078, -2.293, -12.226], [-3.571, 0.422, -12.194], [-4.718, 3.08, -12.208], [-2.881, 5.34, -12.185], [-6.296, -0.445, -12.181], [-7.74, 2.657, -10.254], [-4.615, -2.663, -10.235], [-3.138, 0.03, -10.184], [-1.567, 2.662, -10.189], [-4.675, 2.72, -10.16], [-6.215, -0.047, -10.144], [-3.081, 5.38, -10.133], [-6.184, -3.6, -9.768], [-1.555, -0.871, -9.706], [-6.211, 1.77, -9.673], [-3.122, 1.805, -9.634], [-4.653, -0.899, -9.631], [-4.652, 4.5, -9.634], [-1.551, 4.453, -9.626], [-6.199, -3.59, -7.819], [-1.557, -0.885, -7.783], [-6.204, 1.783, -7.762], [-3.111, 1.797, -7.739], [-4.656, -0.902, -7.734], [-4.657, 4.489, -7.739], [-1.552, 4.473, -7.732], [-6.208, -5.378, -7.195], [-1.541, 2.677, -7.175], [-3.102, 5.39, -7.169], [-4.664, -2.696, -7.167], [-3.104, -0.0, -7.163], [-4.662, 2.692, -7.159], [-6.21, -0.004, -7.159], [-4.663, -2.694, -5.268], [-6.211, 0.0, -5.262], [-3.104, -0.002, -5.265], [-4.659, 2.69, -5.263], [0.001, 0.002, -5.286], [-1.547, 2.683, -5.272], [-3.104, 5.384, -5.269], [-6.211, -3.591, -4.678], [-1.552, 4.48, -4.684], [-4.659, -0.898, -4.681], [-6.213, 1.794, -4.681], [-1.55, -0.894, -4.681], [-3.104, 1.792, -4.682], [-4.658, 4.485, -4.681], [-6.212, -3.586, -2.781], [-1.553, 4.483, -2.781], [-4.659, -0.897, -2.781], [-6.212, 1.793, -2.781], [-1.553, -0.897, -2.781], [-3.106, 1.793, -2.781], [-4.659, 4.483, -2.781], [-4.659, -2.69, -2.193], [-6.212, 0.0, -2.193], [-3.106, 0.0, -2.193], [-4.659, 2.69, -2.193], [0.0, 0.0, -2.193], [-1.553, 2.69, -2.193], [-3.106, 5.38, -2.193], [-4.659, -2.69, -0.294], [-6.212, 0.0, -0.294], [-3.106, 0.0, -0.294], [-4.659, 2.69, -0.294], [0.0, 0.0, -0.294], [-1.553, 2.69, -0.294], [-3.106, 5.38, -0.294], [-6.212, -3.586, 0.294], [-1.553, 4.483, 0.294], [-4.659, -0.897, 0.294], [-6.212, 1.793, 0.294], [-1.553, -0.897, 0.294], [-3.106, 1.793, 0.294], [-4.659, 4.483, 0.294], [-6.212, -3.586, 2.193], [-1.553, 4.483, 2.193], [-4.659, -0.897, 2.193], [-6.212, 1.793, 2.193], [-1.553, -0.897, 2.193], [-3.106, 1.793, 2.193], [-4.659, 4.483, 2.193], [-4.659, -2.69, 2.781], [-6.212, 0.0, 2.781], [-3.106, 0.0, 2.781], [-4.659, 2.69, 2.781], [0.0, 0.0, 2.781], [-1.553, 2.69, 2.781], [-3.106, 5.38, 2.781], [-4.661, -2.689, 4.682], [-6.212, 0.001, 4.683], [-3.106, 0.001, 4.683], [-4.659, 2.69, 4.683], [0.0, 0.002, 4.682], [-1.553, 2.69, 4.682], [-3.106, 5.381, 4.682], [-6.213, -3.586, 5.274], [-1.554, 4.482, 5.27], [-4.659, -0.897, 5.27], [-6.214, 1.795, 5.27], [-1.552, -0.895, 5.269], [-3.105, 1.794, 5.271], [-4.66, 4.485, 5.267], [-4.661, 4.486, 7.165], [-1.552, -0.894, 7.169], [-1.554, 4.482, 7.17], [-4.658, -0.898, 7.171], [-3.103, 1.797, 7.174], [-6.216, 1.797, 7.173], [-6.213, -3.585, 7.18], [-6.213, -0.0, 7.752], [-4.66, 2.696, 7.753], [-3.104, 0.002, 7.757], [-3.108, 5.382, 7.757], [-4.657, -2.692, 7.765], [-0.006, 0.001, 7.77], [-1.551, 2.694, 7.771], [-6.21, -0.002, 9.648], [-4.664, 2.696, 9.648], [-3.108, 5.381, 9.65], [-3.104, 0.007, 9.656], [-4.654, -2.688, 9.673], [-0.007, -0.002, 9.685], [-1.553, 2.695, 9.689], [-6.21, 1.786, 10.256], [-4.65, -0.891, 10.266], [-3.122, 1.805, 10.274], [-1.556, 4.505, 10.296], [-1.572, -0.909, 10.316], [-4.647, 4.482, 10.314], [-6.204, -3.587, 10.327], [-2.638, -1.618, 12.619], [-3.678, 3.763, 12.624], [-4.706, -3.443, 12.644], [-1.059, 2.87, 12.654], [-0.587, 0.168, 12.674], [-1.594, 5.536, 12.646], [-3.162, 1.103, 12.698], [-5.193, -0.729, 12.706], [-5.763, 1.947, 12.704], [-4.7, 4.942, 15.059], [-2.632, 6.738, 15.056], [-2.11, 4.047, 15.054], [-1.593, 1.363, 15.091], [-5.734, -2.232, 15.1], [-6.771, 3.154, 15.105], [-3.659, -0.436, 15.108], [-4.184, 2.255, 15.109], [-6.254, 0.459, 15.11], [-5.172, 3.407, 17.453], [-7.238, 1.631, 17.428], [-4.659, 0.725, 17.482], [-3.104, 5.21, 17.374], [-6.73, -1.072, 17.42], [-4.141, -1.971, 17.437], [-2.581, 2.512, 17.432], [-6.204, -3.755, 17.443], [-2.068, -0.164, 17.428], [-5.67, 1.863, 19.86], [-1.528, 5.447, 19.697], [-5.177, -0.837, 19.783], [-3.621, 3.652, 19.745], [-1.022, 2.752, 19.758], [-4.643, -3.523, 19.788], [-3.108, 0.983, 19.812], [-0.49, 0.081, 19.736], [-2.578, -1.726, 19.713]]}}, {"contact_face": "(111)", "contact_strains_percent": [-3.5, -3.5], "area_angstrom2": 25.1, "formula": "Al27N27Pt23", "electron_barrier_eV": 3.53, "hole_barrier_eV": 2.08, "interface_energy_J_per_m2": 1.3, "rough_electron_barrier_at_the_opposite_face_eV": 3.57, "k_mesh": [6, 6, 1], "largest_force_eV_per_angstrom": 0.053, "relaxation_settled": true, "thickest_mixed_layer_angstrom": 0.0, "contact_atoms": 23, "contact_atoms_over_3.6_angstrom_from_the_semiconductors": 16, "structure_from_the_learned_potential": {"lattice_angstrom": [[0.0, 5.38, 0.0], [-4.659, -2.69, 0.0], [-2.352, 3.092, 36.99]], "species": ["Pt", "Pt", "Pt", "Pt", "Pt", "Pt", "Pt", "N", "N", "N", "Al", "Al", "Al", "N", "N", "N", "Al", "Al", "Al", "N", "N", "N", "Al", "Al", "Al", "N", "N", "N", "Al", "Al", "Al", "N", "N", "N", "Al", "Al", "Al", "N", "N", "N", "Al", "Al", "Al", "N", "N", "N", "Al", "Al", "Al", "N", "N", "N", "Al", "Al", "Al", "N", "N", "N", "Al", "Al", "Al", "Pt", "Pt", "Pt", "Pt", "Pt", "Pt", "Pt", "Pt", "Pt", "Pt", "Pt", "Pt", "Pt", "Pt", "Pt", "Pt"], "cartesian_positions_angstrom": [[-1.887, 2.506, -14.608], [-4.183, -1.512, -14.553], [-1.857, -0.162, -14.554], [-4.204, 1.169, -14.39], [-0.47, 0.285, -12.212], [-3.092, -0.553, -12.212], [-1.02, 2.994, -12.189], [-0.024, 0.009, -10.184], [-3.105, -0.032, -10.181], [-1.532, 2.696, -10.179], [-3.107, 1.788, -9.745], [-1.554, 4.479, -9.632], [-4.659, -0.904, -9.632], [-3.107, 1.792, -7.805], [-1.554, 4.483, -7.739], [-4.66, -0.897, -7.738], [-1.561, 2.685, -7.175], [-3.107, 0.007, -7.174], [-4.653, 2.685, -7.173], [-3.106, 0.004, -5.271], [0.005, -0.004, -5.27], [-1.557, 2.686, -5.272], [0.0, 1.792, -4.686], [-1.553, 4.482, -4.686], [-3.105, 1.792, -4.676], [0.0, 1.793, -2.781], [-1.553, 4.483, -2.781], [-3.106, 1.793, -2.781], [-3.106, 0.0, -2.193], [0.0, 0.0, -2.193], [-1.553, 2.69, -2.193], [-3.106, 0.0, -0.294], [0.0, 0.0, -0.294], [-1.553, 2.69, -0.294], [0.0, 1.793, 0.294], [-1.553, 4.483, 0.294], [-3.106, 1.793, 0.294], [0.0, 1.793, 2.193], [-1.553, 4.483, 2.193], [-3.106, 1.793, 2.193], [-3.106, 0.0, 2.781], [0.0, 0.0, 2.781], [-1.553, 2.69, 2.781], [-3.106, -0.0, 4.682], [0.0, 0.0, 4.683], [-1.553, 2.69, 4.682], [-0.001, 1.794, 5.272], [-1.553, 4.483, 5.272], [-3.106, 1.793, 5.272], [0.0, 1.796, 7.175], [-1.552, 4.484, 7.174], [-3.107, 1.794, 7.175], [-3.104, 0.001, 7.762], [-0.0, 0.004, 7.761], [-1.554, 2.69, 7.762], [-3.099, -0.002, 9.676], [-1.559, 2.686, 9.676], [-0.001, 0.007, 9.673], [0.0, 1.813, 10.303], [-1.536, 4.474, 10.304], [-3.125, 1.785, 10.302], [-0.007, 3.594, 12.567], [-2.324, -0.444, 12.702], [-0.005, 0.92, 12.704], [-2.349, 2.245, 12.707], [-0.842, -0.343, 15.153], [-0.837, 2.347, 15.161], [-3.174, 1.006, 15.137], [-3.168, -1.686, 15.162], [-4.286, 2.926, 17.578], [-1.955, 4.271, 17.587], [-4.281, 0.239, 17.561], [-1.952, 1.584, 17.602], [-0.771, 4.931, 19.999], [-3.098, 3.581, 20.0], [-0.769, 2.24, 20.035], [-3.095, 0.896, 19.971]]}, "structure_relaxed_in_r2scan": {"lattice_angstrom": [[0.0, 5.38, 0.0], [-4.659, -2.69, 0.0], [-2.35, 3.101, 36.974]], "species": ["Pt", "Pt", "Pt", "Pt", "Pt", "Pt", "Pt", "N", "N", "N", "Al", "Al", "Al", "N", "N", "N", "Al", "Al", "Al", "N", "N", "N", "Al", "Al", "Al", "N", "N", "N", "Al", "Al", "Al", "N", "N", "N", "Al", "Al", "Al", "N", "N", "N", "Al", "Al", "Al", "N", "N", "N", "Al", "Al", "Al", "N", "N", "N", "Al", "Al", "Al", "N", "N", "N", "Al", "Al", "Al", "Pt", "Pt", "Pt", "Pt", "Pt", "Pt", "Pt", "Pt", "Pt", "Pt", "Pt", "Pt", "Pt", "Pt", "Pt", "Pt"], "cartesian_positions_angstrom": [[-1.885, 2.515, -14.596], [-4.173, -1.508, -14.546], [-1.852, -0.146, -14.556], [-4.213, 1.167, -14.407], [-0.484, 0.268, -12.22], [-3.101, -0.539, -12.218], [-1.043, 2.966, -12.181], [-0.024, 0.015, -10.192], [-3.102, -0.03, -10.188], [-1.527, 2.702, -10.182], [-3.108, 1.791, -9.742], [-1.553, 4.485, -9.631], [-4.655, -0.902, -9.63], [-3.105, 1.792, -7.803], [-1.551, 4.482, -7.736], [-4.657, -0.897, -7.736], [-1.559, 2.685, -7.17], [-3.104, 0.008, -7.17], [-4.651, 2.685, -7.169], [-3.105, 0.005, -5.269], [0.005, -0.003, -5.269], [-1.557, 2.686, -5.27], [0.001, 1.793, -4.684], [-1.552, 4.482, -4.684], [-3.105, 1.793, -4.674], [0.0, 1.793, -2.781], [-1.553, 4.483, -2.781], [-3.106, 1.793, -2.781], [-3.106, 0.0, -2.193], [0.0, 0.0, -2.193], [-1.553, 2.69, -2.193], [-3.106, 0.0, -0.294], [0.0, 0.0, -0.294], [-1.553, 2.69, -0.294], [0.0, 1.793, 0.294], [-1.553, 4.483, 0.294], [-3.106, 1.793, 0.294], [0.0, 1.793, 2.193], [-1.553, 4.483, 2.193], [-3.106, 1.793, 2.193], [-3.106, 0.0, 2.781], [0.0, 0.0, 2.781], [-1.553, 2.69, 2.781], [-3.106, 0.0, 4.681], [-0.0, -0.0, 4.682], [-1.553, 2.689, 4.682], [0.0, 1.793, 5.271], [-1.553, 4.482, 5.27], [-3.106, 1.793, 5.27], [0.0, 1.794, 7.172], [-1.553, 4.482, 7.171], [-3.106, 1.792, 7.171], [-3.104, -0.001, 7.762], [-0.001, 0.001, 7.76], [-1.554, 2.688, 7.761], [-3.099, -0.004, 9.667], [-1.559, 2.686, 9.665], [-0.0, 0.005, 9.662], [0.0, 1.809, 10.293], [-1.536, 4.474, 10.297], [-3.123, 1.784, 10.293], [-0.001, 3.617, 12.578], [-2.309, -0.426, 12.705], [-0.001, 0.953, 12.698], [-2.349, 2.265, 12.697], [-0.839, -0.36, 15.158], [-0.832, 2.331, 15.17], [-3.173, 0.989, 15.144], [-3.166, -1.705, 15.172], [-4.292, 2.92, 17.585], [-1.96, 4.266, 17.592], [-4.29, 0.231, 17.578], [-1.956, 1.582, 17.592], [-0.775, 4.935, 20.0], [-3.099, 3.588, 20.0], [-0.778, 2.24, 20.027], [-3.099, 0.902, 19.976]]}}, {"contact_face": "(100)", "contact_strains_percent": [-2.5, -3.5], "area_angstrom2": 58.5, "formula": "Al64N63Pt54", "electron_barrier_eV": 3.67, "hole_barrier_eV": 1.94, "interface_energy_J_per_m2": 1.46, "rough_electron_barrier_at_the_opposite_face_eV": 3.46, "k_mesh": [6, 4, 1], "largest_force_eV_per_angstrom": 0.051, "relaxation_settled": true, "thickest_mixed_layer_angstrom": 0.0, "contact_atoms": 54, "contact_atoms_over_3.6_angstrom_from_the_semiconductors": 37, "structure_from_the_learned_potential": {"lattice_angstrom": [[0.0, 5.38, 0.0], [-10.871, -2.69, 0.0], [0.318, 0.677, 37.175]], "species": ["Pt", "Pt", "Pt", "Pt", "Pt", "Pt", "Pt", "Pt", "Pt", "Pt", "Pt", "Pt", "Pt", "Al", "Pt", "N", "N", "N", "N", "N", "N", "N", "Al", "Al", "Al", "Al", "Al", "Al", "Al", "N", "N", "N", "N", "N", "N", "N", "Al", "Al", "Al", "Al", "Al", "Al", "Al", "N", "N", "N", "N", "N", "N", "N", "Al", "Al", "Al", "Al", "Al", "Al", "Al", "N", "N", "N", "N", "N", "N", "N", "Al", "Al", "Al", "Al", "Al", "Al", "Al", "N", "N", "N", "N", "N", "N", "N", "Al", "Al", "Al", "Al", "Al", "Al", "Al", "N", "N", "N", "N", "N", "N", "N", "Al", "Al", "Al", "Al", "Al", "Al", "Al", "N", "N", "N", "N", "N", "N", "N", "Al", "Al", "Al", "Al", "Al", "Al", "Al", "N", "N", "N", "N", "N", "N", "N", "Al", "Al", "Al", "Al", "Al", "Al", "Al", "N", "N", "N", "N", "N", "N", "N", "Al", "Al", "Al", "Al", "Al", "Al", "Al", "Pt", "Pt", "Pt", "Pt", "Pt", "Pt", "Pt", "Pt", "Pt", "Pt", "Pt", "Pt", "Pt", "Pt", "Pt", "Pt", "Pt", "Pt", "Pt", "Pt", "Pt", "Pt", "Pt", "Pt", "Pt", "Pt", "Pt", "Pt", "Pt", "Pt", "Pt", "Pt", "Pt", "Pt", "Pt", "Pt", "Pt", "Pt", "Pt", "Pt"], "cartesian_positions_angstrom": [[-2.835, 1.366, -14.353], [-2.83, 4.039, -14.329], [-0.114, 1.375, -14.303], [-8.29, -1.321, -14.272], [-5.56, -1.296, -14.283], [-8.302, 1.377, -14.239], [-5.532, 1.389, -14.212], [-0.127, 4.068, -14.078], [-6.939, 0.011, -12.263], [-6.973, 2.699, -12.264], [-4.206, 2.935, -12.228], [-9.649, -0.191, -12.206], [-1.532, 2.447, -12.203], [-0.434, 0.126, -12.11], [-2.999, 0.027, -12.099], [-0.02, 5.36, -10.293], [-7.744, 2.687, -10.271], [-6.235, 0.002, -10.251], [-4.626, 2.694, -10.176], [-9.348, -0.016, -10.171], [-1.543, 2.686, -10.11], [-3.099, 0.003, -10.056], [-9.314, 1.796, -9.744], [-6.202, 1.787, -9.705], [-7.769, -0.908, -9.697], [-4.68, -0.89, -9.685], [-0.007, 1.762, -9.637], [-3.1, 1.801, -9.609], [-1.546, 4.47, -9.606], [-9.313, 1.798, -7.814], [-6.207, 1.792, -7.788], [-7.768, -0.901, -7.786], [-4.677, -0.892, -7.764], [-10.868, -0.914, -7.743], [-1.537, 4.477, -7.72], [-3.108, 1.801, -7.715], [-7.762, 2.687, -7.197], [-9.314, 0.003, -7.193], [-6.221, 0.003, -7.182], [-3.113, -0.004, -7.17], [-4.668, 2.696, -7.169], [-10.854, 2.681, -7.156], [-1.547, 2.681, -7.147], [-9.314, 0.004, -5.283], [-6.217, 0.002, -5.276], [-7.766, 2.689, -5.286], [-3.108, -0.005, -5.266], [-4.666, 2.691, -5.267], [0.008, -0.004, -5.262], [-1.549, 2.684, -5.254], [0.006, 1.792, -4.68], [-7.766, -0.898, -4.688], [-9.313, 1.791, -4.68], [-4.663, -0.896, -4.682], [-6.215, 1.793, -4.684], [-1.552, 4.481, -4.68], [-3.11, 1.791, -4.683], [0.0, 1.793, -2.781], [-7.765, -0.897, -2.781], [-9.318, 1.793, -2.781], [-4.659, -0.897, -2.781], [-6.212, 1.793, -2.781], [-1.553, 4.483, -2.781], [-3.106, 1.793, -2.781], [-9.318, 0.0, -2.193], [-6.212, 0.0, -2.193], [-7.765, 2.69, -2.193], [-3.106, 0.0, -2.193], [-4.659, 2.69, -2.193], [0.0, 0.0, -2.193], [-1.553, 2.69, -2.193], [-9.318, 0.0, -0.294], [-6.212, 0.0, -0.294], [-7.765, 2.69, -0.294], [-3.106, 0.0, -0.294], [-4.659, 2.69, -0.294], [0.0, 0.0, -0.294], [-1.553, 2.69, -0.294], [0.0, 1.793, 0.294], [-7.765, -0.897, 0.294], [-9.318, 1.793, 0.294], [-4.659, -0.897, 0.294], [-6.212, 1.793, 0.294], [-1.553, 4.483, 0.294], [-3.106, 1.793, 0.294], [0.0, 1.793, 2.193], [-7.765, -0.897, 2.193], [-9.318, 1.793, 2.193], [-4.659, -0.897, 2.193], [-6.212, 1.793, 2.193], [-1.553, 4.483, 2.193], [-3.106, 1.793, 2.193], [-9.318, 0.0, 2.781], [-6.212, 0.0, 2.781], [-7.765, 2.69, 2.781], [-3.106, 0.0, 2.781], [-4.659, 2.69, 2.781], [0.0, 0.0, 2.781], [-1.553, 2.69, 2.781], [-9.318, 0.0, 4.68], [-6.213, 0.0, 4.681], [-7.765, 2.69, 4.684], [-3.107, 0.0, 4.682], [-4.658, 2.69, 4.682], [-0.001, 0.001, 4.684], [-1.552, 2.69, 4.681], [0.0, 1.796, 5.273], [-7.766, -0.894, 5.272], [-9.319, 1.792, 5.272], [-4.661, -0.895, 5.272], [-6.211, 1.792, 5.272], [-1.555, 4.482, 5.273], [-3.104, 1.794, 5.273], [-9.318, 1.79, 7.174], [-6.21, 1.792, 7.174], [-3.102, 1.796, 7.175], [-4.663, -0.894, 7.174], [-1.556, 4.481, 7.176], [-7.766, -0.891, 7.174], [-10.869, -0.891, 7.176], [-7.764, 2.694, 7.751], [-0.002, 0.004, 7.752], [-4.656, 2.693, 7.759], [-3.11, 0.002, 7.76], [-6.215, 0.0, 7.771], [-1.551, 2.69, 7.773], [-9.318, -0.0, 7.777], [-7.767, 2.688, 9.651], [-0.001, 5.378, 9.653], [-4.66, 2.688, 9.668], [-3.108, -0.003, 9.669], [-6.214, -0.008, 9.691], [-1.554, 2.682, 9.694], [-9.319, -0.007, 9.702], [-9.319, 1.816, 10.28], [-6.216, 1.812, 10.286], [-1.553, 4.501, 10.291], [-3.11, 1.793, 10.323], [-4.66, -0.898, 10.326], [-10.871, -0.918, 10.354], [-7.768, -0.919, 10.354], [-9.313, -1.816, 12.491], [-6.584, 3.536, 12.518], [-1.165, 0.847, 12.528], [-3.859, 3.501, 12.56], [-3.884, 0.812, 12.563], [-1.141, 3.536, 12.599], [-6.601, 0.846, 12.594], [-9.308, 0.873, 12.624], [-7.951, 2.148, 14.639], [-5.228, 2.118, 14.639], [-10.672, 2.146, 14.651], [-2.522, -0.575, 14.641], [-7.957, -0.554, 14.646], [-5.241, -0.576, 14.64], [-10.664, -0.554, 14.656], [-2.508, 2.112, 14.645], [-1.157, 3.414, 16.715], [-3.886, 3.4, 16.7], [-6.604, 3.415, 16.692], [-9.315, -1.948, 16.709], [-1.148, 0.722, 16.705], [-3.86, 0.71, 16.701], [-6.58, 0.729, 16.702], [-9.303, 0.746, 16.727], [-2.511, -0.652, 18.764], [-5.231, -0.642, 18.761], [-7.945, -0.63, 18.758], [-10.656, -0.631, 18.79], [-2.515, 2.035, 18.759], [-5.232, 2.046, 18.765], [-7.949, 2.064, 18.779], [-10.659, 2.063, 18.803], [-3.865, 0.71, 20.842], [-6.556, 0.717, 20.823], [-9.275, 0.721, 20.858], [-1.155, 3.391, 20.802], [-3.916, 3.397, 20.816], [-6.634, 3.404, 20.822], [-9.323, -1.984, 20.9], [-1.133, 0.689, 20.863]]}, "structure_relaxed_in_r2scan": {"lattice_angstrom": [[0.0, 5.38, 0.0], [-10.871, -2.69, 0.0], [0.331, 0.664, 37.192]], "species": ["Pt", "Pt", "Pt", "Pt", "Pt", "Pt", "Pt", "Pt", "Pt", "Pt", "Pt", "Pt", "Pt", "Al", "Pt", "N", "N", "N", "N", "N", "N", "N", "Al", "Al", "Al", "Al", "Al", "Al", "Al", "N", "N", "N", "N", "N", "N", "N", "Al", "Al", "Al", "Al", "Al", "Al", "Al", "N", "N", "N", "N", "N", "N", "N", "Al", "Al", "Al", "Al", "Al", "Al", "Al", "N", "N", "N", "N", "N", "N", "N", "Al", "Al", "Al", "Al", "Al", "Al", "Al", "N", "N", "N", "N", "N", "N", "N", "Al", "Al", "Al", "Al", "Al", "Al", "Al", "N", "N", "N", "N", "N", "N", "N", "Al", "Al", "Al", "Al", "Al", "Al", "Al", "N", "N", "N", "N", "N", "N", "N", "Al", "Al", "Al", "Al", "Al", "Al", "Al", "N", "N", "N", "N", "N", "N", "N", "Al", "Al", "Al", "Al", "Al", "Al", "Al", "N", "N", "N", "N", "N", "N", "N", "Al", "Al", "Al", "Al", "Al", "Al", "Al", "Pt", "Pt", "Pt", "Pt", "Pt", "Pt", "Pt", "Pt", "Pt", "Pt", "Pt", "Pt", "Pt", "Pt", "Pt", "Pt", "Pt", "Pt", "Pt", "Pt", "Pt", "Pt", "Pt", "Pt", "Pt", "Pt", "Pt", "Pt", "Pt", "Pt", "Pt", "Pt", "Pt", "Pt", "Pt", "Pt", "Pt", "Pt", "Pt", "Pt"], "cartesian_positions_angstrom": [[-2.856, 1.381, -14.345], [-2.817, 4.044, -14.346], [-0.121, 1.407, -14.326], [-8.285, -1.307, -14.307], [-5.566, -1.281, -14.287], [-8.312, 1.384, -14.27], [-5.558, 1.401, -14.248], [-0.118, 4.112, -14.061], [-6.94, 0.027, -12.272], [-7.01, 2.722, -12.272], [-4.199, 2.929, -12.254], [-9.633, -0.214, -12.209], [-1.52, 2.484, -12.203], [-0.42, 0.186, -12.086], [-2.968, 0.017, -12.114], [-0.017, 5.361, -10.272], [-7.736, 2.685, -10.272], [-6.242, -0.001, -10.262], [-4.619, 2.696, -10.203], [-9.353, -0.019, -10.166], [-1.544, 2.68, -10.116], [-3.1, -0.002, -10.074], [-9.309, 1.793, -9.737], [-6.192, 1.785, -9.71], [-7.773, -0.909, -9.692], [-4.686, -0.892, -9.686], [-0.007, 1.766, -9.62], [-3.101, 1.798, -9.609], [-1.544, 4.466, -9.604], [-9.311, 1.795, -7.805], [-6.204, 1.79, -7.79], [-7.767, -0.904, -7.781], [-4.676, -0.896, -7.768], [-10.871, -0.916, -7.732], [-1.54, 4.474, -7.719], [-3.108, 1.797, -7.72], [-7.761, 2.685, -7.192], [-9.312, 0.0, -7.186], [-6.22, 0.001, -7.18], [-3.114, -0.007, -7.165], [-4.668, 2.693, -7.165], [-10.854, 2.677, -7.151], [-1.549, 2.679, -7.14], [-9.314, 0.003, -5.281], [-6.215, 0.001, -5.277], [-7.765, 2.688, -5.285], [-3.109, -0.006, -5.266], [-4.665, 2.69, -5.268], [0.009, -0.006, -5.259], [-1.55, 2.684, -5.252], [0.006, 1.791, -4.678], [-7.765, -0.898, -4.686], [-9.312, 1.79, -4.677], [-4.663, -0.897, -4.678], [-6.216, 1.792, -4.68], [-1.552, 4.48, -4.677], [-3.109, 1.79, -4.679], [0.0, 1.793, -2.781], [-7.765, -0.897, -2.781], [-9.318, 1.793, -2.781], [-4.659, -0.897, -2.781], [-6.212, 1.793, -2.781], [-1.553, 4.483, -2.781], [-3.106, 1.793, -2.781], [-9.318, 0.0, -2.193], [-6.212, 0.0, -2.193], [-7.765, 2.69, -2.193], [-3.106, 0.0, -2.193], [-4.659, 2.69, -2.193], [0.0, 0.0, -2.193], [-1.553, 2.69, -2.193], [-9.318, 0.0, -0.294], [-6.212, 0.0, -0.294], [-7.765, 2.69, -0.294], [-3.106, 0.0, -0.294], [-4.659, 2.69, -0.294], [0.0, 0.0, -0.294], [-1.553, 2.69, -0.294], [0.0, 1.793, 0.294], [-7.765, -0.897, 0.294], [-9.318, 1.793, 0.294], [-4.659, -0.897, 0.294], [-6.212, 1.793, 0.294], [-1.553, 4.483, 0.294], [-3.106, 1.793, 0.294], [0.0, 1.793, 2.193], [-7.765, -0.897, 2.193], [-9.318, 1.793, 2.193], [-4.659, -0.897, 2.193], [-6.212, 1.793, 2.193], [-1.553, 4.483, 2.193], [-3.106, 1.793, 2.193], [-9.318, 0.0, 2.781], [-6.212, 0.0, 2.781], [-7.765, 2.69, 2.781], [-3.106, 0.0, 2.781], [-4.659, 2.69, 2.781], [0.0, 0.0, 2.781], [-1.553, 2.69, 2.781], [-9.318, -0.007, 4.678], [-6.213, -0.007, 4.678], [-7.765, 2.683, 4.681], [-3.107, -0.006, 4.68], [-4.658, 2.683, 4.68], [-0.001, -0.006, 4.682], [-1.553, 2.683, 4.679], [0.0, 1.788, 5.269], [-7.766, -0.902, 5.27], [-9.318, 1.784, 5.268], [-4.661, -0.903, 5.269], [-6.211, 1.784, 5.269], [-1.555, 4.474, 5.269], [-3.105, 1.786, 5.27], [-9.318, 1.774, 7.166], [-6.21, 1.775, 7.168], [-3.104, 1.779, 7.169], [-4.662, -0.911, 7.168], [-1.556, 4.464, 7.168], [-7.766, -0.908, 7.169], [-10.87, -0.909, 7.168], [-7.765, 2.675, 7.747], [-0.001, -0.015, 7.746], [-4.658, 2.674, 7.755], [-3.108, -0.017, 7.755], [-6.214, -0.018, 7.766], [-1.552, 2.671, 7.767], [-9.318, -0.019, 7.769], [-7.769, 2.655, 9.637], [0.002, 5.345, 9.636], [-4.664, 2.654, 9.654], [-3.102, -0.037, 9.654], [-6.21, -0.037, 9.676], [-1.556, 2.652, 9.678], [-9.318, -0.036, 9.683], [-9.319, 1.785, 10.26], [-6.221, 1.777, 10.271], [-1.545, 4.467, 10.269], [-3.114, 1.756, 10.298], [-4.653, -0.933, 10.301], [-10.87, -0.953, 10.33], [-7.766, -0.952, 10.329], [-9.311, -1.802, 12.528], [-6.593, 3.571, 12.552], [-1.158, 0.89, 12.557], [-3.875, 3.572, 12.601], [-3.877, 0.883, 12.598], [-1.158, 3.577, 12.624], [-6.595, 0.876, 12.625], [-9.317, 0.882, 12.634], [-7.959, 2.174, 14.657], [-5.243, 2.174, 14.658], [-10.667, 2.181, 14.663], [-2.506, -0.516, 14.664], [-7.951, -0.53, 14.662], [-5.226, -0.521, 14.663], [-10.672, -0.525, 14.665], [-2.522, 2.167, 14.665], [-1.158, 3.456, 16.727], [-3.883, 3.455, 16.722], [-6.6, 3.448, 16.712], [-9.316, -1.927, 16.727], [-1.151, 0.765, 16.735], [-3.864, 0.766, 16.725], [-6.582, 0.764, 16.717], [-9.307, 0.768, 16.728], [-2.516, -0.612, 18.782], [-5.237, -0.608, 18.767], [-7.952, -0.626, 18.764], [-10.658, -0.616, 18.794], [-2.517, 2.071, 18.775], [-5.237, 2.078, 18.775], [-7.952, 2.067, 18.785], [-10.661, 2.077, 18.8], [-3.88, 0.726, 20.86], [-6.574, 0.716, 20.829], [-9.293, 0.725, 20.852], [-1.144, 3.405, 20.806], [-3.892, 3.412, 20.819], [-6.609, 3.403, 20.823], [-9.312, -1.986, 20.892], [-1.138, 0.7, 20.876]]}}, {"contact_face": "(110)", "contact_strains_percent": [-1.5, -3.5], "area_angstrom2": 41.8, "formula": "Al45N45Pt34", "electron_barrier_eV": 3.21, "hole_barrier_eV": 2.4, "interface_energy_J_per_m2": 1.85, "rough_electron_barrier_at_the_opposite_face_eV": 3.68, "k_mesh": [6, 4, 1], "largest_force_eV_per_angstrom": 0.11, "relaxation_settled": true, "thickest_mixed_layer_angstrom": 0.0, "contact_atoms": 34, "contact_atoms_over_3.6_angstrom_from_the_semiconductors": 20, "structure_from_the_learned_potential": {"lattice_angstrom": [[0.0, 5.38, 0.0], [-7.765, -2.69, 0.0], [-1.586, 0.245, 35.539]], "species": ["Pt", "Pt", "Pt", "Pt", "Pt", "Pt", "Pt", "Pt", "Pt", "Pt", "Pt", "Pt", "N", "N", "N", "N", "N", "Al", "Al", "Al", "Al", "Al", "N", "N", "N", "N", "N", "Al", "Al", "Al", "Al", "Al", "N", "N", "N", "N", "N", "Al", "Al", "Al", "Al", "Al", "N", "N", "N", "N", "N", "Al", "Al", "Al", "Al", "Al", "N", "N", "N", "N", "N", "Al", "Al", "Al", "Al", "Al", "N", "N", "N", "N", "N", "Al", "Al", "Al", "Al", "Al", "N", "N", "N", "N", "N", "Al", "Al", "Al", "Al", "Al", "N", "N", "N", "N", "N", "Al", "Al", "Al", "Al", "Al", "N", "N", "N", "N", "N", "Al", "Al", "Al", "Al", "Al", "Pt", "Pt", "Pt", "Pt", "Pt", "Pt", "Pt", "Pt", "Pt", "Pt", "Pt", "Pt", "Pt", "Pt", "Pt", "Pt", "Pt", "Pt", "Pt", "Pt", "Pt", "Pt"], "cartesian_positions_angstrom": [[-3.111, 2.749, -14.941], [-3.11, 0.06, -14.926], [-6.979, 2.746, -14.945], [-7.008, 0.056, -14.942], [-5.018, 1.415, -13.479], [-1.201, 1.415, -13.479], [-5.008, -1.324, -13.466], [-1.211, 4.055, -13.465], [-6.896, 0.018, -12.19], [-7.088, 2.708, -12.189], [-3.107, 0.049, -12.154], [-3.112, 2.736, -11.921], [-7.735, 2.675, -10.203], [-6.244, -0.015, -10.204], [-4.564, 2.68, -10.205], [-1.65, 2.681, -10.204], [-3.106, 0.001, -10.102], [-6.158, 1.788, -9.717], [-0.057, 1.788, -9.715], [-4.674, -0.919, -9.696], [-1.54, 4.46, -9.695], [-3.107, 1.763, -9.518], [-6.193, 1.798, -7.792], [-0.019, 1.798, -7.791], [-4.67, -0.898, -7.773], [-1.542, 4.481, -7.772], [-3.106, 1.782, -7.663], [-7.756, -2.687, -7.198], [-6.221, 0.003, -7.197], [-3.106, -0.024, -7.157], [-1.545, 2.695, -7.155], [-4.668, 2.696, -7.156], [-6.215, 0.001, -5.285], [-3.106, -0.012, -5.261], [-4.666, 2.692, -5.26], [0.003, 0.001, -5.285], [-1.546, 2.692, -5.26], [0.003, 1.791, -4.683], [-4.664, -0.896, -4.679], [-6.215, 1.791, -4.683], [-1.548, 4.484, -4.679], [-3.106, 1.791, -4.687], [0.0, 1.793, -2.781], [-4.659, -0.897, -2.781], [-6.212, 1.793, -2.781], [-1.553, 4.483, -2.781], [-3.106, 1.793, -2.781], [-6.212, 0.0, -2.193], [-3.106, 0.0, -2.193], [-4.659, 2.69, -2.193], [0.0, 0.0, -2.193], [-1.553, 2.69, -2.193], [-6.212, 0.0, -0.294], [-3.106, 0.0, -0.294], [-4.659, 2.69, -0.294], [0.0, 0.0, -0.294], [-1.553, 2.69, -0.294], [0.0, 1.793, 0.294], [-4.659, -0.897, 0.294], [-6.212, 1.793, 0.294], [-1.553, 4.483, 0.294], [-3.106, 1.793, 0.294], [0.0, 1.793, 2.193], [-4.659, -0.897, 2.193], [-6.212, 1.793, 2.193], [-1.553, 4.483, 2.193], [-3.106, 1.793, 2.193], [-6.212, 0.0, 2.781], [-3.106, 0.0, 2.781], [-4.659, 2.69, 2.781], [0.0, 0.0, 2.781], [-1.553, 2.69, 2.781], [-6.21, 0.001, 4.684], [-3.108, 0.001, 4.684], [-4.659, 2.688, 4.679], [0.001, -0.0, 4.688], [-1.554, 2.69, 4.688], [0.003, 1.796, 5.267], [-4.659, -0.902, 5.269], [-6.206, 1.794, 5.272], [-1.557, 4.485, 5.267], [-3.112, 1.794, 5.272], [-4.659, -0.906, 7.169], [-7.758, -0.891, 7.175], [-1.56, 4.488, 7.176], [-6.203, 1.796, 7.18], [-3.114, 1.796, 7.181], [-7.763, 2.689, 7.73], [-1.554, 2.688, 7.734], [-6.194, 0.002, 7.754], [-3.125, 0.002, 7.756], [-4.659, 2.696, 7.795], [-0.003, 5.37, 9.645], [-1.552, 2.679, 9.652], [-6.177, 0.002, 9.661], [-3.143, 0.002, 9.663], [-4.66, 2.688, 9.726], [-1.596, 4.484, 10.207], [-7.721, -0.9, 10.213], [-6.221, 1.784, 10.312], [-3.102, 1.782, 10.319], [-4.66, -0.916, 10.397], [-0.828, 2.988, 12.33], [-0.77, 0.298, 12.336], [-6.177, -1.062, 12.626], [-3.187, -1.061, 12.636], [-6.302, 1.626, 12.807], [-3.058, 1.626, 12.82], [-4.692, 2.982, 14.476], [-4.692, 0.279, 14.478], [-0.799, 2.99, 14.915], [-0.839, 0.3, 14.921], [-2.865, 1.643, 16.103], [-6.534, 1.642, 16.094], [-2.862, 4.33, 16.103], [-6.538, -1.051, 16.095], [-4.703, 2.988, 17.607], [-0.812, 0.302, 17.61], [-4.703, 0.297, 17.621], [-0.82, 2.992, 17.608], [-6.63, -1.04, 19.094], [-2.764, 1.646, 19.09], [-6.634, 1.646, 19.09], [-2.767, 4.34, 19.094]]}, "structure_relaxed_in_r2scan": {"lattice_angstrom": [[0.0, 5.38, 0.0], [-7.765, -2.69, 0.0], [-1.587, 0.243, 35.468]], "species": ["Pt", "Pt", "Pt", "Pt", "Pt", "Pt", "Pt", "Pt", "Pt", "Pt", "Pt", "Pt", "N", "N", "N", "N", "N", "Al", "Al", "Al", "Al", "Al", "N", "N", "N", "N", "N", "Al", "Al", "Al", "Al", "Al", "N", "N", "N", "N", "N", "Al", "Al", "Al", "Al", "Al", "N", "N", "N", "N", "N", "Al", "Al", "Al", "Al", "Al", "N", "N", "N", "N", "N", "Al", "Al", "Al", "Al", "Al", "N", "N", "N", "N", "N", "Al", "Al", "Al", "Al", "Al", "N", "N", "N", "N", "N", "Al", "Al", "Al", "Al", "Al", "N", "N", "N", "N", "N", "Al", "Al", "Al", "Al", "Al", "N", "N", "N", "N", "N", "Al", "Al", "Al", "Al", "Al", "Pt", "Pt", "Pt", "Pt", "Pt", "Pt", "Pt", "Pt", "Pt", "Pt", "Pt", "Pt", "Pt", "Pt", "Pt", "Pt", "Pt", "Pt", "Pt", "Pt", "Pt", "Pt"], "cartesian_positions_angstrom": [[-3.108, 2.749, -14.96], [-3.108, 0.057, -14.935], [-6.992, 2.744, -14.942], [-6.991, 0.057, -14.941], [-5.008, 1.41, -13.495], [-1.206, 1.415, -13.49], [-5.013, -1.323, -13.479], [-1.209, 4.06, -13.478], [-6.907, 0.025, -12.19], [-7.072, 2.715, -12.191], [-3.109, 0.049, -12.169], [-3.11, 2.738, -11.922], [-7.732, 2.68, -10.208], [-6.246, -0.009, -10.208], [-4.56, 2.685, -10.202], [-1.654, 2.687, -10.2], [-3.106, 0.003, -10.116], [-6.154, 1.794, -9.715], [-0.06, 1.794, -9.717], [-4.675, -0.916, -9.692], [-1.539, 4.464, -9.69], [-3.106, 1.765, -9.52], [-6.195, 1.798, -7.786], [-0.018, 1.798, -7.786], [-4.67, -0.898, -7.765], [-1.543, 4.482, -7.764], [-3.106, 1.78, -7.661], [-7.756, -2.685, -7.195], [-6.221, 0.004, -7.195], [-3.106, -0.024, -7.153], [-1.544, 2.695, -7.156], [-4.668, 2.694, -7.156], [-6.215, 0.002, -5.281], [-3.106, -0.013, -5.255], [-4.666, 2.692, -5.258], [0.002, 0.002, -5.281], [-1.547, 2.692, -5.258], [0.004, 1.792, -4.685], [-4.665, -0.897, -4.68], [-6.216, 1.792, -4.685], [-1.548, 4.483, -4.68], [-3.106, 1.791, -4.689], [0.0, 1.793, -2.781], [-4.659, -0.897, -2.781], [-6.212, 1.793, -2.781], [-1.553, 4.483, -2.781], [-3.106, 1.793, -2.781], [-6.212, 0.0, -2.193], [-3.106, 0.0, -2.193], [-4.659, 2.69, -2.193], [0.0, 0.0, -2.193], [-1.553, 2.69, -2.193], [-6.212, 0.0, -0.294], [-3.106, 0.0, -0.294], [-4.659, 2.69, -0.294], [0.0, 0.0, -0.294], [-1.553, 2.69, -0.294], [0.0, 1.793, 0.294], [-4.659, -0.897, 0.294], [-6.212, 1.793, 0.294], [-1.553, 4.483, 0.294], [-3.106, 1.793, 0.294], [0.0, 1.793, 2.193], [-4.659, -0.897, 2.193], [-6.212, 1.793, 2.193], [-1.553, 4.483, 2.193], [-3.106, 1.793, 2.193], [-6.212, 0.0, 2.781], [-3.106, 0.0, 2.781], [-4.659, 2.69, 2.781], [0.0, 0.0, 2.781], [-1.553, 2.69, 2.781], [-6.21, 0.002, 4.682], [-3.107, 0.002, 4.683], [-4.659, 2.69, 4.677], [0.001, 0.001, 4.687], [-1.554, 2.691, 4.686], [0.003, 1.797, 5.27], [-4.659, -0.901, 5.272], [-6.206, 1.795, 5.275], [-1.556, 4.486, 5.271], [-3.111, 1.795, 5.275], [-4.659, -0.906, 7.166], [-7.757, -0.891, 7.174], [-1.561, 4.488, 7.175], [-6.203, 1.797, 7.177], [-3.114, 1.798, 7.179], [-7.763, 2.689, 7.741], [-1.554, 2.688, 7.744], [-6.192, 0.003, 7.767], [-3.126, 0.003, 7.766], [-4.659, 2.698, 7.807], [0.002, 5.368, 9.643], [-1.553, 2.677, 9.65], [-6.173, 0.005, 9.661], [-3.145, 0.004, 9.659], [-4.66, 2.69, 9.726], [-1.6, 4.484, 10.216], [-7.713, -0.901, 10.227], [-6.217, 1.783, 10.325], [-3.105, 1.781, 10.327], [-4.659, -0.917, 10.418], [-0.842, 2.98, 12.334], [-0.78, 0.293, 12.337], [-6.207, -1.066, 12.666], [-3.177, -1.068, 12.672], [-6.318, 1.622, 12.786], [-3.07, 1.617, 12.791], [-4.696, 2.975, 14.464], [-4.694, 0.279, 14.468], [-0.793, 2.992, 14.927], [-0.835, 0.303, 14.934], [-2.866, 1.653, 16.089], [-6.524, 1.641, 16.091], [-2.857, 4.342, 16.114], [-6.535, -1.052, 16.107], [-4.696, 2.993, 17.583], [-0.821, 0.305, 17.59], [-4.698, 0.302, 17.59], [-0.804, 2.998, 17.583], [-6.635, -1.041, 19.05], [-2.761, 1.652, 19.047], [-6.626, 1.644, 19.05], [-2.763, 4.344, 19.053]]}}], "notes_on_the_results": {"notes": ["the search could add or remove atoms at the chemical potentials given, as if from a reservoir, and the interface energy includes what that gained; had the two crystals been their only source, with pure elements left over, the same cells would give 1.60 J/m², or less if those elements reacted in turn", "in cell 2 the thin contact has sheared, changed its structure or lost its order, as most atoms in its middle have left its crystal's sites, and the interface energy includes what that gained"]}, "run_times": ["structure search with the learned potential PET-MAD, 6 runs (77 to 181 atoms): 266 to 916 s each on 16 vCPUs (AMD EPYC, Intel Xeon).", "r²SCAN relaxation in our DFT code, 4 runs (77 to 181 atoms): 73 to 223 s each on 16 vCPUs (AMD EPYC, Intel Xeon).", "r²SCAN single point in our DFT code (178 atoms): 852 s on 16 vCPUs (AMD EPYC).", "r²SCAN single point in our DFT code, 3 runs (77 to 181 atoms): 85 to 351 s each on 16 vCPUs (AMD EPYC, Intel Xeon)."]}